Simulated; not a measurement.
{"series": "X–H + HF → X–F + H₂ (X is the site's own atom), at the dangling bond that H110 leaves in a stack of SiO₂ on Si(001) (model 3), and in stacks of the same bonding, by the channel's share of Ge", "what_changes": "the channel's share of Ge", "about": "These values are gathered from the members' own records, and the series may have further members that aren't given here. A pair of members is compared in the methods that have both. The methods disagree on it if two put it in opposite orders, each by more than any stated margin, and it's otherwise too close to tell if one is within that margin. Signs are counted likewise. A percentage is null where the mean size is within the margin. Agreement between methods doesn't show that they're right.", "quantities": [{"quantity": "the barrier from the start, in eV", "methods_and_checks": [{"for": ["25%: a dangling bond on Si, backed by three Si, with Si₀.₇₅Ge₀.₂₅"], "about": "Plane-wave PAW DFT, with waves that fade out about a cutoff of 510 eV and end at 561, the one k-point (¼, ¼, ¼) and 0.01 eV of Gaussian smearing. A learned potential proposed each route, and r²SCAN and HSE06 each relaxed its ends and its elastic band, unless a member's note says otherwise. The other hybrids are single points on HSE06's path, and the other functionals on r²SCAN's. Each member has its own lowest route, so the partner atoms can differ, as well as what the series changes. A route has a start and an end. Each is this route's own local minimum, with the reactants or the products side by side, and their lowest form can lie well under it. A site alone was relaxed once from the clean stack's structure, with no search for lower forms. Against 10 measured activation energies of H₂'s reaction with dangling bonds and of the H's loss, with zero-point terms, HSE06 was 0.35 eV off on average (16% of their size). That missed our marks, but beat predicting no change between like cases. The others' mean misses were: HISS 0.36 eV (17%), r²SCAN 0.39 eV (18%). At the Si and Ge of a channel, its barriers counted from H₂ in the gas were on average 0.33 eV too low (21%), and its energies to free an H atom 0.48 eV too high (18%). Some of the measured barriers count from H₂ dissolved in the oxide, which could move that first error by 0.1 eV (6%) either way. Those are all in Si, SiGe, SiC or SiO₂, and no other material's, passivant's or step's energy was checked. On SiO₂ on strained Si₀.₇₅Ge₀.₂₅(001): The disorder of so small a cell leaves a built-in field of about 0.5 V/nm in the film, in HSE06, which shifts its levels with depth. The alloy's order has two planes of pure Si and two of half Ge in turn, which a trend with depth will follow. The three planes beside interface 2 have no Ge."}, {"for": ["50%: a dangling bond on Si, backed by two Si and one Ge, with Si₀.₅Ge₀.₅"], "about": "Plane-wave PAW DFT, with waves that fade out about a cutoff of 510 eV and end at 561, the one k-point (¼, ¼, ¼) and 0.01 eV of Gaussian smearing. A learned potential proposed each route, and r²SCAN and HSE06 each relaxed its ends and its elastic band, unless a member's note says otherwise. The other hybrids are single points on HSE06's path, and the other functionals on r²SCAN's. Each member has its own lowest route, so the partner atoms can differ, as well as what the series changes. A route has a start and an end. Each is this route's own local minimum, with the reactants or the products side by side, and their lowest form can lie well under it. A site alone was relaxed once from the clean stack's structure, with no search for lower forms. Against 10 measured activation energies of H₂'s reaction with dangling bonds and of the H's loss, with zero-point terms, HSE06 was 0.35 eV off on average (16% of their size). That missed our marks, but beat predicting no change between like cases. The others' mean misses were: HISS 0.36 eV (17%), r²SCAN 0.39 eV (18%). At the Si and Ge of a channel, its barriers counted from H₂ in the gas were on average 0.33 eV too low (21%), and its energies to free an H atom 0.48 eV too high (18%). Some of the measured barriers count from H₂ dissolved in the oxide, which could move that first error by 0.1 eV (6%) either way. Those are all in Si, SiGe, SiC or SiO₂, and no other material's, passivant's or step's energy was checked. On SiO₂ on strained Si₀.₅Ge₀.₅(001): The disorder of so small a cell leaves a built-in field of about 0.5 V/nm in the film, in HSE06, which shifts its levels with depth."}], "members": [{"member": "25%: a dangling bond on Si, backed by three Si, with Si₀.₇₅Ge₀.₂₅", "HSE06": 1.51, "HISS": 1.66, "r²SCAN": 1.42, "r²SCAN+rVV10": 1.42, "RPBE": 1.3}, {"member": "50%: a dangling bond on Si, backed by two Si and one Ge, with Si₀.₅Ge₀.₅", "note": "In r²SCAN another route's start, with the reactants placed otherwise, lies 0.06 eV under this one's, so the barrier from there is that much higher.", "HSE06": 1.49, "HISS": 1.64, "r²SCAN": 1.4, "r²SCAN+rVV10": 1.4, "RPBE": 1.27}], "agreement": {"margin": 0.05, "all methods": {"on_each_member's_sign": {"agree": 2, "disagree": 0}, "on_each_pair's_order": {"agree": 0, "disagree": 0, "too_close_to_tell": 1}}, "HISS against HSE06": {"on_each_member's_sign": {"agree": 2, "disagree": 0}, "on_each_pair's_order": {"agree": 0, "disagree": 0, "too_close_to_tell": 1}, "mean_difference": 0.15, "mean_absolute_difference_as_percent_of_the_mean_size": 10.0, "mean_absolute_difference_in_changes_between_members_as_percent_of_their_mean_size": null}, "r²SCAN against HSE06": {"on_each_member's_sign": {"agree": 2, "disagree": 0}, "on_each_pair's_order": {"agree": 0, "disagree": 0, "too_close_to_tell": 1}, "mean_difference": -0.09, "mean_absolute_difference_as_percent_of_the_mean_size": 6.0, "mean_absolute_difference_in_changes_between_members_as_percent_of_their_mean_size": null}, "r²SCAN+rVV10 against HSE06": {"on_each_member's_sign": {"agree": 2, "disagree": 0}, "on_each_pair's_order": {"agree": 0, "disagree": 0, "too_close_to_tell": 1}, "mean_difference": -0.09, "mean_absolute_difference_as_percent_of_the_mean_size": 6.0, "mean_absolute_difference_in_changes_between_members_as_percent_of_their_mean_size": null}, "RPBE against HSE06": {"on_each_member's_sign": {"agree": 2, "disagree": 0}, "on_each_pair's_order": {"agree": 0, "disagree": 0, "too_close_to_tell": 1}, "mean_difference": -0.215, "mean_absolute_difference_as_percent_of_the_mean_size": 14.3, "mean_absolute_difference_in_changes_between_members_as_percent_of_their_mean_size": null}}}, {"quantity": "the reverse barrier, in eV", "methods_and_checks": [{"for": ["25%: a dangling bond on Si, backed by three Si, with Si₀.₇₅Ge₀.₂₅"], "about": "Plane-wave PAW DFT, with waves that fade out about a cutoff of 510 eV and end at 561, the one k-point (¼, ¼, ¼) and 0.01 eV of Gaussian smearing. A learned potential proposed each route, and r²SCAN and HSE06 each relaxed its ends and its elastic band, unless a member's note says otherwise. The other hybrids are single points on HSE06's path, and the other functionals on r²SCAN's. Each member has its own lowest route, so the partner atoms can differ, as well as what the series changes. A route has a start and an end. Each is this route's own local minimum, with the reactants or the products side by side, and their lowest form can lie well under it. A site alone was relaxed once from the clean stack's structure, with no search for lower forms. Against 10 measured activation energies of H₂'s reaction with dangling bonds and of the H's loss, with zero-point terms, HSE06 was 0.35 eV off on average (16% of their size). That missed our marks, but beat predicting no change between like cases. The others' mean misses were: HISS 0.36 eV (17%), r²SCAN 0.39 eV (18%). At the Si and Ge of a channel, its barriers counted from H₂ in the gas were on average 0.33 eV too low (21%), and its energies to free an H atom 0.48 eV too high (18%). Some of the measured barriers count from H₂ dissolved in the oxide, which could move that first error by 0.1 eV (6%) either way. Those are all in Si, SiGe, SiC or SiO₂, and no other material's, passivant's or step's energy was checked. On SiO₂ on strained Si₀.₇₅Ge₀.₂₅(001): The disorder of so small a cell leaves a built-in field of about 0.5 V/nm in the film, in HSE06, which shifts its levels with depth. The alloy's order has two planes of pure Si and two of half Ge in turn, which a trend with depth will follow. The three planes beside interface 2 have no Ge."}, {"for": ["50%: a dangling bond on Si, backed by two Si and one Ge, with Si₀.₅Ge₀.₅"], "about": "Plane-wave PAW DFT, with waves that fade out about a cutoff of 510 eV and end at 561, the one k-point (¼, ¼, ¼) and 0.01 eV of Gaussian smearing. A learned potential proposed each route, and r²SCAN and HSE06 each relaxed its ends and its elastic band, unless a member's note says otherwise. The other hybrids are single points on HSE06's path, and the other functionals on r²SCAN's. Each member has its own lowest route, so the partner atoms can differ, as well as what the series changes. A route has a start and an end. Each is this route's own local minimum, with the reactants or the products side by side, and their lowest form can lie well under it. A site alone was relaxed once from the clean stack's structure, with no search for lower forms. Against 10 measured activation energies of H₂'s reaction with dangling bonds and of the H's loss, with zero-point terms, HSE06 was 0.35 eV off on average (16% of their size). That missed our marks, but beat predicting no change between like cases. The others' mean misses were: HISS 0.36 eV (17%), r²SCAN 0.39 eV (18%). At the Si and Ge of a channel, its barriers counted from H₂ in the gas were on average 0.33 eV too low (21%), and its energies to free an H atom 0.48 eV too high (18%). Some of the measured barriers count from H₂ dissolved in the oxide, which could move that first error by 0.1 eV (6%) either way. Those are all in Si, SiGe, SiC or SiO₂, and no other material's, passivant's or step's energy was checked. On SiO₂ on strained Si₀.₅Ge₀.₅(001): The disorder of so small a cell leaves a built-in field of about 0.5 V/nm in the film, in HSE06, which shifts its levels with depth."}], "members": [{"member": "25%: a dangling bond on Si, backed by three Si, with Si₀.₇₅Ge₀.₂₅", "HSE06": 1.78, "HISS": 1.95, "r²SCAN": 1.77, "r²SCAN+rVV10": 1.77, "RPBE": 1.6}, {"member": "50%: a dangling bond on Si, backed by two Si and one Ge, with Si₀.₅Ge₀.₅", "note": "In r²SCAN another route's start, with the reactants placed otherwise, lies 0.06 eV under this one's, so the barrier from there is that much higher.", "HSE06": 1.74, "HISS": 1.92, "r²SCAN": 1.74, "r²SCAN+rVV10": 1.73, "RPBE": 1.56}], "agreement": {"margin": 0.05, "all methods": {"on_each_member's_sign": {"agree": 2, "disagree": 0}, "on_each_pair's_order": {"agree": 0, "disagree": 0, "too_close_to_tell": 1}}, "HISS against HSE06": {"on_each_member's_sign": {"agree": 2, "disagree": 0}, "on_each_pair's_order": {"agree": 0, "disagree": 0, "too_close_to_tell": 1}, "mean_difference": 0.175, "mean_absolute_difference_as_percent_of_the_mean_size": 9.9, "mean_absolute_difference_in_changes_between_members_as_percent_of_their_mean_size": null}, "r²SCAN against HSE06": {"on_each_member's_sign": {"agree": 2, "disagree": 0}, "on_each_pair's_order": {"agree": 0, "disagree": 0, "too_close_to_tell": 1}, "mean_difference": -0.005, "mean_absolute_difference_as_percent_of_the_mean_size": 0.3, "mean_absolute_difference_in_changes_between_members_as_percent_of_their_mean_size": null}, "r²SCAN+rVV10 against HSE06": {"on_each_member's_sign": {"agree": 2, "disagree": 0}, "on_each_pair's_order": {"agree": 0, "disagree": 0, "too_close_to_tell": 1}, "mean_difference": -0.01, "mean_absolute_difference_as_percent_of_the_mean_size": 0.6, "mean_absolute_difference_in_changes_between_members_as_percent_of_their_mean_size": null}, "RPBE against HSE06": {"on_each_member's_sign": {"agree": 2, "disagree": 0}, "on_each_pair's_order": {"agree": 0, "disagree": 0, "too_close_to_tell": 1}, "mean_difference": -0.18, "mean_absolute_difference_as_percent_of_the_mean_size": 10.2, "mean_absolute_difference_in_changes_between_members_as_percent_of_their_mean_size": null}}}, {"quantity": "the reaction energy, in eV", "methods_and_checks": [{"for": ["25%: a dangling bond on Si, backed by three Si, with Si₀.₇₅Ge₀.₂₅"], "about": "Plane-wave PAW DFT, with waves that fade out about a cutoff of 510 eV and end at 561, the one k-point (¼, ¼, ¼) and 0.01 eV of Gaussian smearing. A learned potential proposed each route, and r²SCAN and HSE06 each relaxed its ends and its elastic band, unless a member's note says otherwise. The other hybrids are single points on HSE06's path, and the other functionals on r²SCAN's. Each member has its own lowest route, so the partner atoms can differ, as well as what the series changes. A route has a start and an end. Each is this route's own local minimum, with the reactants or the products side by side, and their lowest form can lie well under it. A site alone was relaxed once from the clean stack's structure, with no search for lower forms. Against 10 measured activation energies of H₂'s reaction with dangling bonds and of the H's loss, with zero-point terms, HSE06 was 0.35 eV off on average (16% of their size). That missed our marks, but beat predicting no change between like cases. The others' mean misses were: HISS 0.36 eV (17%), r²SCAN 0.39 eV (18%). At the Si and Ge of a channel, its barriers counted from H₂ in the gas were on average 0.33 eV too low (21%), and its energies to free an H atom 0.48 eV too high (18%). Some of the measured barriers count from H₂ dissolved in the oxide, which could move that first error by 0.1 eV (6%) either way. Those are all in Si, SiGe, SiC or SiO₂, and no other material's, passivant's or step's energy was checked. On SiO₂ on strained Si₀.₇₅Ge₀.₂₅(001): The disorder of so small a cell leaves a built-in field of about 0.5 V/nm in the film, in HSE06, which shifts its levels with depth. The alloy's order has two planes of pure Si and two of half Ge in turn, which a trend with depth will follow. The three planes beside interface 2 have no Ge."}, {"for": ["50%: a dangling bond on Si, backed by two Si and one Ge, with Si₀.₅Ge₀.₅"], "about": "Plane-wave PAW DFT, with waves that fade out about a cutoff of 510 eV and end at 561, the one k-point (¼, ¼, ¼) and 0.01 eV of Gaussian smearing. A learned potential proposed each route, and r²SCAN and HSE06 each relaxed its ends and its elastic band, unless a member's note says otherwise. The other hybrids are single points on HSE06's path, and the other functionals on r²SCAN's. Each member has its own lowest route, so the partner atoms can differ, as well as what the series changes. A route has a start and an end. Each is this route's own local minimum, with the reactants or the products side by side, and their lowest form can lie well under it. A site alone was relaxed once from the clean stack's structure, with no search for lower forms. Against 10 measured activation energies of H₂'s reaction with dangling bonds and of the H's loss, with zero-point terms, HSE06 was 0.35 eV off on average (16% of their size). That missed our marks, but beat predicting no change between like cases. The others' mean misses were: HISS 0.36 eV (17%), r²SCAN 0.39 eV (18%). At the Si and Ge of a channel, its barriers counted from H₂ in the gas were on average 0.33 eV too low (21%), and its energies to free an H atom 0.48 eV too high (18%). Some of the measured barriers count from H₂ dissolved in the oxide, which could move that first error by 0.1 eV (6%) either way. Those are all in Si, SiGe, SiC or SiO₂, and no other material's, passivant's or step's energy was checked. On SiO₂ on strained Si₀.₅Ge₀.₅(001): The disorder of so small a cell leaves a built-in field of about 0.5 V/nm in the film, in HSE06, which shifts its levels with depth."}], "members": [{"member": "25%: a dangling bond on Si, backed by three Si, with Si₀.₇₅Ge₀.₂₅", "HSE06": -0.27, "HISS": -0.29, "r²SCAN": -0.35, "r²SCAN+rVV10": -0.35, "RPBE": -0.3}, {"member": "50%: a dangling bond on Si, backed by two Si and one Ge, with Si₀.₅Ge₀.₅", "note": "In r²SCAN another route's start, with the reactants placed otherwise, lies 0.06 eV under this one's, so the barrier from there is that much higher.", "HSE06": -0.25, "HISS": -0.28, "r²SCAN": -0.34, "r²SCAN+rVV10": -0.34, "RPBE": -0.28}], "agreement": {"margin": 0.05, "all methods": {"on_each_member's_sign": {"agree": 2, "disagree": 0}, "on_each_pair's_order": {"agree": 0, "disagree": 0, "too_close_to_tell": 1}}, "HISS against HSE06": {"on_each_member's_sign": {"agree": 2, "disagree": 0}, "on_each_pair's_order": {"agree": 0, "disagree": 0, "too_close_to_tell": 1}, "mean_difference": -0.025, "mean_absolute_difference_as_percent_of_the_mean_size": 9.6, "mean_absolute_difference_in_changes_between_members_as_percent_of_their_mean_size": null}, "r²SCAN against HSE06": {"on_each_member's_sign": {"agree": 2, "disagree": 0}, "on_each_pair's_order": {"agree": 0, "disagree": 0, "too_close_to_tell": 1}, "mean_difference": -0.085, "mean_absolute_difference_as_percent_of_the_mean_size": 32.7, "mean_absolute_difference_in_changes_between_members_as_percent_of_their_mean_size": null}, "r²SCAN+rVV10 against HSE06": {"on_each_member's_sign": {"agree": 2, "disagree": 0}, "on_each_pair's_order": {"agree": 0, "disagree": 0, "too_close_to_tell": 1}, "mean_difference": -0.085, "mean_absolute_difference_as_percent_of_the_mean_size": 32.7, "mean_absolute_difference_in_changes_between_members_as_percent_of_their_mean_size": null}, "RPBE against HSE06": {"on_each_member's_sign": {"agree": 2, "disagree": 0}, "on_each_pair's_order": {"agree": 0, "disagree": 0, "too_close_to_tell": 1}, "mean_difference": -0.03, "mean_absolute_difference_as_percent_of_the_mean_size": 11.5, "mean_absolute_difference_in_changes_between_members_as_percent_of_their_mean_size": null}}}, {"quantity": "the top's height over the separated reactants, with the site neutral, any molecule in the gas and any carrier at the band edge of the material that each member names, in eV", "methods_and_checks": [{"for": ["25%: a dangling bond on Si, backed by three Si, with Si₀.₇₅Ge₀.₂₅"], "about": "Plane-wave PAW DFT, with waves that fade out about a cutoff of 510 eV and end at 561, the one k-point (¼, ¼, ¼) and 0.01 eV of Gaussian smearing. A learned potential proposed each route, and r²SCAN and HSE06 each relaxed its ends and its elastic band, unless a member's note says otherwise. The other hybrids are single points on HSE06's path, and the other functionals on r²SCAN's. Each member has its own lowest route, so the partner atoms can differ, as well as what the series changes. A route has a start and an end. Each is this route's own local minimum, with the reactants or the products side by side, and their lowest form can lie well under it. A site alone was relaxed once from the clean stack's structure, with no search for lower forms. Against 10 measured activation energies of H₂'s reaction with dangling bonds and of the H's loss, with zero-point terms, HSE06 was 0.35 eV off on average (16% of their size). That missed our marks, but beat predicting no change between like cases. The others' mean misses were: HISS 0.36 eV (17%), r²SCAN 0.39 eV (18%). At the Si and Ge of a channel, its barriers counted from H₂ in the gas were on average 0.33 eV too low (21%), and its energies to free an H atom 0.48 eV too high (18%). Some of the measured barriers count from H₂ dissolved in the oxide, which could move that first error by 0.1 eV (6%) either way. Those are all in Si, SiGe, SiC or SiO₂, and no other material's, passivant's or step's energy was checked. On SiO₂ on strained Si₀.₇₅Ge₀.₂₅(001): The disorder of so small a cell leaves a built-in field of about 0.5 V/nm in the film, in HSE06, which shifts its levels with depth. The alloy's order has two planes of pure Si and two of half Ge in turn, which a trend with depth will follow. The three planes beside interface 2 have no Ge."}, {"for": ["50%: a dangling bond on Si, backed by two Si and one Ge, with Si₀.₅Ge₀.₅"], "about": "Plane-wave PAW DFT, with waves that fade out about a cutoff of 510 eV and end at 561, the one k-point (¼, ¼, ¼) and 0.01 eV of Gaussian smearing. A learned potential proposed each route, and r²SCAN and HSE06 each relaxed its ends and its elastic band, unless a member's note says otherwise. The other hybrids are single points on HSE06's path, and the other functionals on r²SCAN's. Each member has its own lowest route, so the partner atoms can differ, as well as what the series changes. A route has a start and an end. Each is this route's own local minimum, with the reactants or the products side by side, and their lowest form can lie well under it. A site alone was relaxed once from the clean stack's structure, with no search for lower forms. Against 10 measured activation energies of H₂'s reaction with dangling bonds and of the H's loss, with zero-point terms, HSE06 was 0.35 eV off on average (16% of their size). That missed our marks, but beat predicting no change between like cases. The others' mean misses were: HISS 0.36 eV (17%), r²SCAN 0.39 eV (18%). At the Si and Ge of a channel, its barriers counted from H₂ in the gas were on average 0.33 eV too low (21%), and its energies to free an H atom 0.48 eV too high (18%). Some of the measured barriers count from H₂ dissolved in the oxide, which could move that first error by 0.1 eV (6%) either way. Those are all in Si, SiGe, SiC or SiO₂, and no other material's, passivant's or step's energy was checked. On SiO₂ on strained Si₀.₅Ge₀.₅(001): The disorder of so small a cell leaves a built-in field of about 0.5 V/nm in the film, in HSE06, which shifts its levels with depth."}], "members": [{"member": "25%: a dangling bond on Si, backed by three Si, with Si₀.₇₅Ge₀.₂₅", "HSE06": 1.66, "HISS": 1.76, "r²SCAN": 1.38, "r²SCAN+rVV10": 1.23, "RPBE": 1.8}, {"member": "50%: a dangling bond on Si, backed by two Si and one Ge, with Si₀.₅Ge₀.₅", "note": "In r²SCAN another route's start, with the reactants placed otherwise, lies 0.06 eV under this one's, so the barrier from there is that much higher.", "HSE06": 1.65, "HISS": 1.74, "r²SCAN": 1.37, "r²SCAN+rVV10": 1.21, "RPBE": 1.78}], "agreement": {"margin": 0.05, "all methods": {"on_each_member's_sign": {"agree": 2, "disagree": 0}, "on_each_pair's_order": {"agree": 0, "disagree": 0, "too_close_to_tell": 1}}, "HISS against HSE06": {"on_each_member's_sign": {"agree": 2, "disagree": 0}, "on_each_pair's_order": {"agree": 0, "disagree": 0, "too_close_to_tell": 1}, "mean_difference": 0.095, "mean_absolute_difference_as_percent_of_the_mean_size": 5.7, "mean_absolute_difference_in_changes_between_members_as_percent_of_their_mean_size": null}, "r²SCAN against HSE06": {"on_each_member's_sign": {"agree": 2, "disagree": 0}, "on_each_pair's_order": {"agree": 0, "disagree": 0, "too_close_to_tell": 1}, "mean_difference": -0.28, "mean_absolute_difference_as_percent_of_the_mean_size": 16.9, "mean_absolute_difference_in_changes_between_members_as_percent_of_their_mean_size": null}, "r²SCAN+rVV10 against HSE06": {"on_each_member's_sign": {"agree": 2, "disagree": 0}, "on_each_pair's_order": {"agree": 0, "disagree": 0, "too_close_to_tell": 1}, "mean_difference": -0.435, "mean_absolute_difference_as_percent_of_the_mean_size": 26.3, "mean_absolute_difference_in_changes_between_members_as_percent_of_their_mean_size": null}, "RPBE against HSE06": {"on_each_member's_sign": {"agree": 2, "disagree": 0}, "on_each_pair's_order": {"agree": 0, "disagree": 0, "too_close_to_tell": 1}, "mean_difference": 0.135, "mean_absolute_difference_as_percent_of_the_mean_size": 8.2, "mean_absolute_difference_in_changes_between_members_as_percent_of_their_mean_size": null}}}, {"quantity": "the reaction energy between the separated reactants and products, in eV", "methods_and_checks": [{"for": ["25%: a dangling bond on Si, backed by three Si, with Si₀.₇₅Ge₀.₂₅"], "about": "Plane-wave PAW DFT, with waves that fade out about a cutoff of 510 eV and end at 561, the one k-point (¼, ¼, ¼) and 0.01 eV of Gaussian smearing. A learned potential proposed each route, and r²SCAN and HSE06 each relaxed its ends and its elastic band, unless a member's note says otherwise. The other hybrids are single points on HSE06's path, and the other functionals on r²SCAN's. Each member has its own lowest route, so the partner atoms can differ, as well as what the series changes. A route has a start and an end. Each is this route's own local minimum, with the reactants or the products side by side, and their lowest form can lie well under it. A site alone was relaxed once from the clean stack's structure, with no search for lower forms. Against 10 measured activation energies of H₂'s reaction with dangling bonds and of the H's loss, with zero-point terms, HSE06 was 0.35 eV off on average (16% of their size). That missed our marks, but beat predicting no change between like cases. The others' mean misses were: HISS 0.36 eV (17%), r²SCAN 0.39 eV (18%). At the Si and Ge of a channel, its barriers counted from H₂ in the gas were on average 0.33 eV too low (21%), and its energies to free an H atom 0.48 eV too high (18%). Some of the measured barriers count from H₂ dissolved in the oxide, which could move that first error by 0.1 eV (6%) either way. Those are all in Si, SiGe, SiC or SiO₂, and no other material's, passivant's or step's energy was checked. On SiO₂ on strained Si₀.₇₅Ge₀.₂₅(001): The disorder of so small a cell leaves a built-in field of about 0.5 V/nm in the film, in HSE06, which shifts its levels with depth. The alloy's order has two planes of pure Si and two of half Ge in turn, which a trend with depth will follow. The three planes beside interface 2 have no Ge."}, {"for": ["50%: a dangling bond on Si, backed by two Si and one Ge, with Si₀.₅Ge₀.₅"], "about": "Plane-wave PAW DFT, with waves that fade out about a cutoff of 510 eV and end at 561, the one k-point (¼, ¼, ¼) and 0.01 eV of Gaussian smearing. A learned potential proposed each route, and r²SCAN and HSE06 each relaxed its ends and its elastic band, unless a member's note says otherwise. The other hybrids are single points on HSE06's path, and the other functionals on r²SCAN's. Each member has its own lowest route, so the partner atoms can differ, as well as what the series changes. A route has a start and an end. Each is this route's own local minimum, with the reactants or the products side by side, and their lowest form can lie well under it. A site alone was relaxed once from the clean stack's structure, with no search for lower forms. Against 10 measured activation energies of H₂'s reaction with dangling bonds and of the H's loss, with zero-point terms, HSE06 was 0.35 eV off on average (16% of their size). That missed our marks, but beat predicting no change between like cases. The others' mean misses were: HISS 0.36 eV (17%), r²SCAN 0.39 eV (18%). At the Si and Ge of a channel, its barriers counted from H₂ in the gas were on average 0.33 eV too low (21%), and its energies to free an H atom 0.48 eV too high (18%). Some of the measured barriers count from H₂ dissolved in the oxide, which could move that first error by 0.1 eV (6%) either way. Those are all in Si, SiGe, SiC or SiO₂, and no other material's, passivant's or step's energy was checked. On SiO₂ on strained Si₀.₅Ge₀.₅(001): The disorder of so small a cell leaves a built-in field of about 0.5 V/nm in the film, in HSE06, which shifts its levels with depth."}], "members": [{"member": "25%: a dangling bond on Si, backed by three Si, with Si₀.₇₅Ge₀.₂₅", "HSE06": -0.72, "HISS": -0.76, "r²SCAN": -0.94, "r²SCAN+rVV10": -0.99, "RPBE": -0.68}, {"member": "50%: a dangling bond on Si, backed by two Si and one Ge, with Si₀.₅Ge₀.₅", "note": "In r²SCAN another route's start, with the reactants placed otherwise, lies 0.06 eV under this one's, so the barrier from there is that much higher.", "HSE06": -0.72, "HISS": -0.76, "r²SCAN": -0.94, "r²SCAN+rVV10": -0.99, "RPBE": -0.67}], "agreement": {"margin": 0.05, "all methods": {"on_each_member's_sign": {"agree": 2, "disagree": 0}, "on_each_pair's_order": {"agree": 0, "disagree": 0, "too_close_to_tell": 1}}, "HISS against HSE06": {"on_each_member's_sign": {"agree": 2, "disagree": 0}, "on_each_pair's_order": {"agree": 0, "disagree": 0, "too_close_to_tell": 1}, "mean_difference": -0.04, "mean_absolute_difference_as_percent_of_the_mean_size": 5.6, "mean_absolute_difference_in_changes_between_members_as_percent_of_their_mean_size": null}, "r²SCAN against HSE06": {"on_each_member's_sign": {"agree": 2, "disagree": 0}, "on_each_pair's_order": {"agree": 0, "disagree": 0, "too_close_to_tell": 1}, "mean_difference": -0.22, "mean_absolute_difference_as_percent_of_the_mean_size": 30.6, "mean_absolute_difference_in_changes_between_members_as_percent_of_their_mean_size": null}, "r²SCAN+rVV10 against HSE06": {"on_each_member's_sign": {"agree": 2, "disagree": 0}, "on_each_pair's_order": {"agree": 0, "disagree": 0, "too_close_to_tell": 1}, "mean_difference": -0.27, "mean_absolute_difference_as_percent_of_the_mean_size": 37.5, "mean_absolute_difference_in_changes_between_members_as_percent_of_their_mean_size": null}, "RPBE against HSE06": {"on_each_member's_sign": {"agree": 2, "disagree": 0}, "on_each_pair's_order": {"agree": 0, "disagree": 0, "too_close_to_tell": 1}, "mean_difference": 0.045, "mean_absolute_difference_as_percent_of_the_mean_size": 6.2, "mean_absolute_difference_in_changes_between_members_as_percent_of_their_mean_size": null}}}]}